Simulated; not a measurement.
{"step": "CH3C(C)O* → CH3CC* + O*", "covered_by": "Si*, 24 in the cell, or 15.2 a nm²", "face": "MnP-type RhSi(011)", "about": "Part of a network of reactions for the thermal atomic layer deposition of RhSi on itself. The slab was cut from the crystal at rev-vdW-DF2's lattice (a = 5.570, b = 3.107, c = 6.393 Å), and is 7.0 Å thick, with its lowest 50% of atoms held and Si outermost. In rev-vdW-DF2 it had the lowest surface energy of 38 endings of 9 low-index faces that aren't polar, each in its smallest cell, at chemical potentials midway between those of the film's equilibria with its two neighbouring solids. In rev-vdW-DF2's tests of this slab with Cl, CO and an adatom, a finer k-mesh than the energies' moved an energy of adsorption by up to 0.02 eV (1.2%), and more held layers by 0.05 eV (3.8%), where the percentages are of those energies' mean size. The film is taken to be this form of the crystal, though it may grow in another, or be amorphous.", "method": "Plane-wave PAW DFT in our DFT code. rev-vdW-DF2 made the structures and vibrations, from starts that learned potentials proposed, and r²SCAN+rVV10, optB88-vdW and RPBE are single points on those structures. optB88-vdW is close kin to rev-vdW-DF2, so their agreement shows little. RPBE has no dispersion, so it binds large fragments too weakly, to the slab and to each other. A star marks what is adsorbed. Energies are electronic, with no zero-point energy unless they say so. PET-MAD ran with D3 dispersion. The slab is Rh48Si48, with its lowest 48 atoms held, in a cell of 1.58 nm² by 27.5 Å, with a dipole correction. Its k-mesh is 2×2 shifted for structures and 2×2 shifted for energies, which are extrapolated from a Gaussian smearing of 0.2 eV. Each energy had a search for lower electronic states. rev-vdW-DF2's also tested for a magnet, and the other methods have spin only where it found one. In a bond or a structure the slab's atoms are marked (s) and the layer's (l), and z is from the slab's highest atom under the layer alone. Atoms count as bonded within 1.22 times the sum of their covalent radii plus 0.1 Å, and hollows of different stacking aren't told apart. Wavenumbers are with the slab held still, so by the reduced mass the stretch of a bond to one of its atoms is too low, by up to about half where that atom is much the lighter. The layer is held still too, so the stretch of a heavy atom's bond to one of its light atoms can be several times too low. The layer serves as the surface. Its atoms stay near their places in the lowest arrangement found in which all touch the slab, and none of the slab's moves by over about 1.8 Å. Each energy is taken against that layer alone. Whatever the equation names is added to the whole layer. Whether such a layer would form, or last at a process's temperature, isn't tested here. Each reactant and product is at its lowest found, in a cell of its own with the whole layer.", "the_layer_alone_in_rev-vdW-DF2": {"copies_by_their_bonds": {"Si to 2 Rh and 1 Si": 8, "Si to 1 Si": 7, "Si to 1 Rh and 1 Si": 5, "Si to 1 Rh and 2 Si": 4}, "contacts_of_bonding_length_between_copies": {"Si–Si": 34}}, "search": "The learned potential PET-MAD began 18 scans and 40 guesses with the bonds half made, and refined the lowest. DFT tried 2 of its lowest paths, and a lower one may exist. Moves between sites are taken to be faster than the step.", "known_errors": ["Against 15 barriers of small molecules on Ru, Rh, Ir and NiAl, derived from measurements (three are those of functionals that match molecular beams, one of them RPBE), the mean absolute error was 0.41 eV (46% of the mean size) in rev-vdW-DF2, 0.50 (55%) in r²SCAN+rVV10, 0.35 (39%) in optB88-vdW and 0.16 (18%) in RPBE. On average rev-vdW-DF2 put the 7 from the gas 0.56 eV (77%) too low, the 5 splittings on the surface 0.29 eV (31%) too low and the 3 recombinations 0.28 eV (22%) too high. In rev-vdW-DF2, 29 differences between them of over 0.2 eV (0.87 on average) were 58% off, and 86% had the right sign. So rev-vdW-DF2 missed our pass mark (0.2 eV and 25%, with differences under 50% off and 85% right in sign). RPBE met it. Trends between faces are barely tested. No measured case had a halogen, a precursor or a large ligand, or was on Mo or a silicide.", "That check is of clean faces. Among spectators only two values were checked, water's binding among O on Ru and CO's barrier to burning among O on Rh (with 0.44 of a layer, against the measured 0.5), and the mean absolute error was 0.18 eV (20% of the mean size) in rev-vdW-DF2, 0.33 (37%) in r²SCAN+rVV10, 0.18 (21%) in optB88-vdW and 0.27 (30%) in RPBE. These are too few for a pass.", "A lower arrangement may exist. A fragment that is no step's reactant has seldom had such a start.", "Of 161 random states and tops on covered faces, a search twice as long from another seed found one lower by over 0.1 eV for 29 (18%), by 1.12 eV at most, and only a higher one for 25. It found one for 1 of the 2 that had none.", "In 14 random cases with no spin in the narrower cells, VASP's r²SCAN+rVV10 gave the saddles' heights over their two ends within 0.008 eV of this program's on average (1.0% of their mean size), and 0.04 eV at worst."], "outcome": "The top is a saddle that was converged on DFT's forces, with a negative curvature along its mode. DFT relaxations from its two sides gave the structures before and after it. Those could stop at 0.05 eV/Å, so either may be a shelf and no true minimum.", "top_above_the_reactants_eV": {"covered": {"rev-vdW-DF2": 1.23, "r²SCAN+rVV10": 1.14, "optB88-vdW": 1.12, "RPBE": 1.63, "range": "0.51 eV, 40% of their mean size (0.11 eV without RPBE)"}, "clean": {"rev-vdW-DF2": 1.56, "r²SCAN+rVV10": 1.67, "optB88-vdW": 1.42, "RPBE": 1.46}}, "top_above_the_products_eV": {"covered": {"rev-vdW-DF2": 1.9, "r²SCAN+rVV10": 1.92, "optB88-vdW": 1.87, "RPBE": 1.99, "range": "0.12 eV, 6% of their mean size (0.05 eV without RPBE)"}, "clean": {"rev-vdW-DF2": 0.89, "r²SCAN+rVV10": 0.96, "optB88-vdW": 0.81, "RPBE": 0.72}}, "reaction_energy_eV": {"covered": {"rev-vdW-DF2": -0.66, "r²SCAN+rVV10": -0.78, "optB88-vdW": -0.75, "RPBE": -0.37, "range": "0.41 eV, 64% of their mean size (0.12 eV without RPBE)", "signs": "agree"}, "clean": {"rev-vdW-DF2": 0.67, "r²SCAN+rVV10": 0.71, "optB88-vdW": 0.61, "RPBE": 0.74}}, "rise_of_the_top_from_the_clean_face_eV": {"rev-vdW-DF2": -0.67, "r²SCAN+rVV10": -0.77, "optB88-vdW": -0.61, "RPBE": -0.08, "range": "0.69 eV, 130% of their mean size (0.16 eV without RPBE)", "signs": "agree"}, "rates": {"about": "By transition-state theory, at kT/h over the highest in free energy of the top and the two sides, with no tunnelling, diffusion or count of equivalent paths. Where two fragments meet, a constant is per site, and is to be multiplied by both coverages. The adsorbate's atoms vibrate harmonically on a rigid slab, with imaginary modes and those under 50 cm⁻¹ raised to that, which understates the entropy of what is loosely bound. They leave out the layer's own vibrations and the entropy of its arrangements.", "°C": [200, 300, 400], "forward": {"rev-vdW-DF2_zero_point_change_to_the_top_eV": -0.07, "rev-vdW-DF2_prefactor_over_the_top_at_300_°C_per_s": "2.5e+12", "log10_rate_constant_per_s": {"rev-vdW-DF2": [0.0, 2.2, 3.7], "r²SCAN+rVV10": [1.0, 3.0, 4.4], "optB88-vdW": [1.1, 3.1, 4.6], "RPBE": [-4.2, -1.3, 0.8], "range": [5.3, 4.4, 3.8], "range_without_RPBE": [1.1, 0.9, 0.9]}}, "backward": {"rev-vdW-DF2_zero_point_change_to_the_top_eV": -0.02, "rev-vdW-DF2_prefactor_over_the_top_at_300_°C_per_s": "8.8e+12", "log10_rate_constant_per_s": {"rev-vdW-DF2": [-7.1, -3.5, -1.1], "r²SCAN+rVV10": [-7.3, -3.7, -1.2], "optB88-vdW": [-6.8, -3.3, -0.9], "RPBE": [-8.1, -4.4, -1.8], "range": [1.3, 1.1, 0.9], "range_without_RPBE": [0.5, 0.4, 0.3]}}}, "in_rev-vdW-DF2": {"apart": {"CH3C(C)O*": "C to 2 Si; O to 1 Si", "CH3CC*": "C to 3 Si; C to 2 Si", "O*": "O to 2 Si"}, "along_the_path": {"before": {"eV_against_the_top_on_the_structures_mesh": -0.46, "parting_C2–O7_Å": 1.47, "bonded": "C to 3 Si; C to 1 Si; O to 1 Si"}, "top": {"eV_against_the_top_on_the_structures_mesh": 0.0, "parting_C2–O7_Å": 1.89, "bonded": "C to 3 Si; C to 1 Si; O to 2 Si"}, "after": {"eV_against_the_top_on_the_structures_mesh": -0.85, "parting_C2–O7_Å": 2.84, "bonded": "C to 3 Si; C to 2 Si; O to 2 Si"}}, "at_the_top": {"bonds_to_the_slab_Å": {"C1–Si(l)": [1.88, 1.94], "C1–Si(s)": [1.97], "C2–Si(l)": [1.94], "O7–Si(l)": [1.74, 1.87]}, "own_bonds_Å": {"C1–C2": 1.46, "C2–C3": 1.5, "C3–H4": 1.1, "C3–H5": 1.1, "C3–H6": 1.1}, "bader_charge_e": -3.56, "bader_charges_e": {"C1": -1.82, "C2": -0.46, "C3": 0.03, "H4": 0.02, "H5": 0.03, "H6": 0.03, "O7": -1.39}, "work_function_eV": {"the_layer_alone": 4.76, "with_it": 4.53}, "wavenumbers_cm-1": "358i 176 194 201 317 349 395 439 502 604 752 931 963 1079 1196 1341 1405 1415 2921 2982 3011", "structure_Å": "C1 0.00 0.00 1.75; C2 -1.23 -0.34 2.45; C3 -1.47 0.11 3.86; H4 -0.56 0.04 4.47; H5 -2.28 -0.47 4.33; H6 -1.79 1.17 3.85; O7 -0.61 -2.09 2.77; Si(s) 0.32 -0.50 -0.13; Si(l) -0.02 1.81 1.25; Si(l) 1.09 -1.53 2.24; Si(l) -2.71 -0.71 1.25; Si(l) -1.76 -2.80 1.68"}}, "doubts": ["Some of these results are doubtful; see the notes after them."], "notes_on_the_results": {"doubts": ["CH3C(C)O* moves an atom of the slab or the layer by 0.99 Å, so it doesn't simply lie on the face as that was cut.", "The top moves an atom of the slab or the layer by 0.78 Å, so it doesn't simply lie on the face as that was cut."]}, "run_times": ["a search for a fragment's layers with the learned potential PET-MAD (132 atoms): 6,828 s on 16 vCPUs (AMD EPYC).", "anneals by molecular dynamics, and relaxations with a learned potential, and not DFT (120 atoms): 67 s on one shared H100.", "relaxations with a learned potential, and not DFT (120 atoms): 1 s on one shared H100.", "rev-vdW-DF2 relaxation of a slab in our DFT code, 5 runs (120 atoms): 104 to 212 s each on 16 vCPUs (AMD EPYC, Intel Xeon).", "rev-vdW-DF2 single point on a slab in our DFT code, with a search for lower electronic states, 4 runs (120 to 127 atoms): 88 to 606 s each on 16 vCPUs (AMD EPYC, Intel Xeon).", "a search for a fragment's poses with the learned potential PET-MAD (127 atoms): 1,106 s on 16 vCPUs (Intel Xeon).", "a search for a step's saddles with the learned potential PET-MAD (127 atoms): 2,100 s on 16 vCPUs (Intel Xeon).", "rev-vdW-DF2 search for a saddle and its ends in our DFT code, with the learned potential PET-MAD choosing the steps (127 atoms): 1,821 s on 16 vCPUs (Intel Xeon).", "r²SCAN+rVV10 single point on a slab in our DFT code, with a search for lower electronic states, 2 runs (120 to 127 atoms): 173 to 208 s each on 16 vCPUs (AMD EPYC).", "optB88-vdW single point on a slab in our DFT code, with a search for lower electronic states, 2 runs (120 to 127 atoms): 79 to 99 s each on 16 vCPUs (Intel Xeon).", "RPBE single point on a slab in our DFT code, with a search for lower electronic states, 2 runs (120 to 127 atoms): 33 to 42 s each on 16 vCPUs (AMD EPYC).", "rev-vdW-DF2 force constants of an adsorbate by finite differences in our DFT code, 2 runs (127 atoms): 690 to 798 s each on 16 vCPUs (AMD EPYC, Intel Xeon)."]}